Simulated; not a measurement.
{"formula": "Ca3Si2O6(OH)2·2H2O", "space_group": "Cc", "property": "Raman spectrum", "method": {"name": "harmonic modes at Γ, from force constants, Born charges and Raman tensors by perturbation theory in r²SCAN, with Placzek's formula for a powder's areas at 532 nm and 300 K, off resonance", "program": "The DFT code, with our own scripts for the modes, their symmetries and their areas", "known_error": "In our tests on 40 insulators, half of 110 measured Raman lines were met within 1.4%, and nine in ten within 7%; the line of largest area was the one that is measured strongest in 8 of 10 crystals (whose spectra we took from memory), and no efficiency was set against a measured one."}, "notes": ["Strongest means of largest area. Widths aren't calculated, and a narrow line may stand taller.", "Only a few kinds of bond are examined in naming a mode's motion, so it may also stretch others.", "Stability away from Γ wasn't calculated.", "The remaining notes are on the crystal's structure and ground state.", "The gap in r²SCAN is typically 20 to 30% too narrow, by our tests."], "caution": "Some of these results are doubtful; see the notes after them.", "structure": {"cell": {"a": 16.212, "b": 5.627, "c": 11.612, "beta": 126.37}, "sites": [["Ca", "4a", 0, 0.2004, 0], ["Ca", "4a", 0.1187, 0.2195, 0.8212], ["Ca", "4a", 0.1836, 0.2878, 0.5786], ["H", "4a", 0.2979, 0.3002, 0.1577], ["H", "4a", 0.3233, 0.1554, 0.5223], ["H", "4a", 0.3267, 0.3665, 0.054], ["H", "4a", 0.3496, 0.0225, 0.7887], ["H", "4a", 0.4063, 0.262, 0.9522], ["H", "4a", 0.4375, 0.112, 0.0852], ["Si", "4a", 0.2222, 0.2314, 0.2888], ["Si", "4a", 0.4738, 0.1974, 0.7893], ["O", "4a", 0.0345, 0.0597, 0.3691], ["O", "4a", 0.0439, 0.4772, 0.8938], ["O", "4a", 0.1499, 0.0151, 0.1834], ["O", "4a", 0.1623, 0.4801, 0.2268], ["O", "4a", 0.2459, 0.1555, 0.4454], ["O", "4a", 0.2678, 0.3591, 0.0575], ["O", "4a", 0.3308, 0.2315, 0.3107], ["O", "4a", 0.3644, 0.1945, 0.7764], ["O", "4a", 0.4368, 0.2813, 0.0546], ["O", "4a", 0.4414, 0.159, 0.6293]], "relaxed_in": "r²SCAN", "starting_structure": "a calculated one from the Materials Project"}, "values": {"lines_allowed_by_symmetry": 123, "strongest_line_cm-1": 3309, "strongest_line_percent_of_area": 11, "strongest_line_efficiency_1e-9_per_cm_per_sr": 21, "total_efficiency_1e-9_per_cm_per_sr": 200, "lines": [{"frequency_cm-1": 54, "symmetry": "A′", "area_percent_of_strongest": 36, "kinetic_energy_and_motion": "O 55%, Ca 31%"}, {"frequency_cm-1": 79, "symmetry": "A″", "area_percent_of_strongest": "<1", "kinetic_energy_and_motion": "O 61%, Ca 32%"}, {"frequency_cm-1": 90, "symmetry": "A″", "area_percent_of_strongest": 1, "kinetic_energy_and_motion": "Ca 55%, O 38%"}, {"frequency_cm-1": 104, "symmetry": "A′", "area_percent_of_strongest": 5, "kinetic_energy_and_motion": "O 66%, Ca 23%"}, {"frequency_cm-1": 121, "symmetry": "A′", "area_percent_of_strongest": 3, "kinetic_energy_and_motion": "Ca 47%, O 45%"}, {"frequency_cm-1": 124, "symmetry": "A″", "area_percent_of_strongest": 6, "kinetic_energy_and_motion": "O 66%, Ca 23%"}, {"frequency_cm-1": 126, "symmetry": "A′", "area_percent_of_strongest": 7, "kinetic_energy_and_motion": "Ca 58%, O 37%"}, {"frequency_cm-1": 132, "symmetry": "A′", "area_percent_of_strongest": 4, "kinetic_energy_and_motion": "O 60%, Ca 33%"}, {"frequency_cm-1": 132, "symmetry": "A″", "area_percent_of_strongest": 2, "kinetic_energy_and_motion": "O 56%, Ca 29%"}, {"frequency_cm-1": 139, "symmetry": "A″", "area_percent_of_strongest": 4, "kinetic_energy_and_motion": "O 64%, Ca 27%"}, {"frequency_cm-1": 146, "symmetry": "A″", "area_percent_of_strongest": 2, "kinetic_energy_and_motion": "O 64%, Ca 24%"}, {"frequency_cm-1": 148, "symmetry": "A′", "area_percent_of_strongest": 8, "kinetic_energy_and_motion": "O 69%, Ca 23%"}, {"frequency_cm-1": 156, "symmetry": "A″", "area_percent_of_strongest": "<1", "kinetic_energy_and_motion": "O 69%, Ca 21%"}, {"frequency_cm-1": 163, "symmetry": "A′", "area_percent_of_strongest": 2, "kinetic_energy_and_motion": "O 72%, Ca 18%"}, {"frequency_cm-1": 165, "symmetry": "A″", "area_percent_of_strongest": 2, "kinetic_energy_and_motion": "O 65%, Ca 28%"}, {"frequency_cm-1": 174, "symmetry": "A′", "area_percent_of_strongest": 2, "kinetic_energy_and_motion": "O 63%, Ca 29%"}, {"frequency_cm-1": 176, "symmetry": "A″", "area_percent_of_strongest": "<1", "kinetic_energy_and_motion": "Ca 58%, O 39%"}, {"frequency_cm-1": 177, "symmetry": "A′", "area_percent_of_strongest": 3, "kinetic_energy_and_motion": "Ca 67%, O 24%"}, {"frequency_cm-1": 180, "symmetry": "A′", "area_percent_of_strongest": 2, "kinetic_energy_and_motion": "O 71%, Ca 21%"}, {"frequency_cm-1": 182, "symmetry": "A″", "area_percent_of_strongest": 1, "kinetic_energy_and_motion": "O 72%, Ca 20%"}, {"frequency_cm-1": 194, "symmetry": "A″", "area_percent_of_strongest": 1, "kinetic_energy_and_motion": "O 47%, Ca 46%"}, {"frequency_cm-1": 195, "symmetry": "A′", "area_percent_of_strongest": 2, "kinetic_energy_and_motion": "O 54%, Ca 36%"}, {"frequency_cm-1": 205, "symmetry": "A′", "area_percent_of_strongest": 8, "kinetic_energy_and_motion": "O 63%, Ca 26%"}, {"frequency_cm-1": 212, "symmetry": "A″", "area_percent_of_strongest": 2, "kinetic_energy_and_motion": "O 75%"}, {"frequency_cm-1": 220, "symmetry": "A″", "area_percent_of_strongest": "<1", "kinetic_energy_and_motion": "O 49%, Ca 35%"}, {"frequency_cm-1": 226, "symmetry": "A′", "area_percent_of_strongest": 5, "kinetic_energy_and_motion": "O 64%, Ca 28%"}, {"frequency_cm-1": 227, "symmetry": "A″", "area_percent_of_strongest": 1, "kinetic_energy_and_motion": "Ca 80%, O 18%"}, {"frequency_cm-1": 232, "symmetry": "A″", "area_percent_of_strongest": 1, "kinetic_energy_and_motion": "O 73%, Ca 20%"}, {"frequency_cm-1": 239, "symmetry": "A″", "area_percent_of_strongest": 4, "kinetic_energy_and_motion": "O 51%, Ca 32%, Si 15%"}, {"frequency_cm-1": 239, "symmetry": "A′", "area_percent_of_strongest": 4, "kinetic_energy_and_motion": "O 68%, Ca 21%"}, {"frequency_cm-1": 247, "symmetry": "A′", "area_percent_of_strongest": 3, "kinetic_energy_and_motion": "Ca 46%, O 46%"}, {"frequency_cm-1": 247, "symmetry": "A″", "area_percent_of_strongest": 2, "kinetic_energy_and_motion": "O 52%, Ca 38%"}, {"frequency_cm-1": 251, "symmetry": "A′", "area_percent_of_strongest": 7, "kinetic_energy_and_motion": "O 65%, Ca 26%"}, {"frequency_cm-1": 257, "symmetry": "A′", "area_percent_of_strongest": 3, "kinetic_energy_and_motion": "O 47%, Ca 35%, Si 16%"}, {"frequency_cm-1": 259, "symmetry": "A″", "area_percent_of_strongest": 1, "kinetic_energy_and_motion": "O 54%, Ca 40%"}, {"frequency_cm-1": 264, "symmetry": "A″", "area_percent_of_strongest": 3, "kinetic_energy_and_motion": "O 50%, Ca 40%"}, {"frequency_cm-1": 264, "symmetry": "A′", "area_percent_of_strongest": 2, "kinetic_energy_and_motion": "O 56%, Ca 35%"}, {"frequency_cm-1": 270, "symmetry": "A″", "area_percent_of_strongest": 1, "kinetic_energy_and_motion": "O 68%, Ca 23%"}, {"frequency_cm-1": 281, "symmetry": "A′", "area_percent_of_strongest": 1, "kinetic_energy_and_motion": "Ca 51%, O 44%"}, {"frequency_cm-1": 287, "symmetry": "A″", "area_percent_of_strongest": 2, "kinetic_energy_and_motion": "O 66%, Si 19%"}, {"frequency_cm-1": 288, "symmetry": "A′", "area_percent_of_strongest": 2, "kinetic_energy_and_motion": "Ca 48%, O 47%"}, {"frequency_cm-1": 292, "symmetry": "A″", "area_percent_of_strongest": 15, "kinetic_energy_and_motion": "O 72%, Ca 19%"}, {"frequency_cm-1": 294, "symmetry": "A′", "area_percent_of_strongest": 8, "kinetic_energy_and_motion": "O 73%"}, {"frequency_cm-1": 298, "symmetry": "A′", "area_percent_of_strongest": 3, "kinetic_energy_and_motion": "O 72%, Ca 17%"}, {"frequency_cm-1": 301, "symmetry": "A″", "area_percent_of_strongest": "<1", "kinetic_energy_and_motion": "O 48%, Ca 42%"}, {"frequency_cm-1": 312, "symmetry": "A′", "area_percent_of_strongest": 3, "kinetic_energy_and_motion": "O 74%, Ca 19%"}, {"frequency_cm-1": 315, "symmetry": "A″", "area_percent_of_strongest": 1, "kinetic_energy_and_motion": "O 51%, Ca 38%"}, {"frequency_cm-1": 323, "symmetry": "A′", "area_percent_of_strongest": 2, "kinetic_energy_and_motion": "O 47%, Ca 43%"}, {"frequency_cm-1": 327, "symmetry": "A″", "area_percent_of_strongest": 3, "kinetic_energy_and_motion": "O 58%, Ca 27%"}, {"frequency_cm-1": 342, "symmetry": "A″", "area_percent_of_strongest": 4, "kinetic_energy_and_motion": "O 84%"}, {"frequency_cm-1": 354, "symmetry": "A′", "area_percent_of_strongest": 2, "kinetic_energy_and_motion": "O 82%"}, {"frequency_cm-1": 373, "symmetry": "A″", "area_percent_of_strongest": "<1", "kinetic_energy_and_motion": "O 92%; bends HSiO₄ groups"}, {"frequency_cm-1": 377, "symmetry": "A′", "area_percent_of_strongest": "<1", "kinetic_energy_and_motion": "O 95%; bends HSiO₄ groups"}, {"frequency_cm-1": 392, "symmetry": "A′", "area_percent_of_strongest": 6, "kinetic_energy_and_motion": "O 90%; bends HSiO₄ groups"}, {"frequency_cm-1": 394, "symmetry": "A″", "area_percent_of_strongest": 1, "kinetic_energy_and_motion": "O 88%; bends HSiO₄ groups"}, {"frequency_cm-1": 400, "symmetry": "A″", "area_percent_of_strongest": 19, "kinetic_energy_and_motion": "O 89%; bends HSiO₄ groups"}, {"frequency_cm-1": 402, "symmetry": "A′", "area_percent_of_strongest": 7, "kinetic_energy_and_motion": "O 91%; bends HSiO₄ groups"}, {"frequency_cm-1": 420, "symmetry": "A′", "area_percent_of_strongest": 15, "kinetic_energy_and_motion": "O 89%; bends HSiO₄ groups"}, {"frequency_cm-1": 431, "symmetry": "A″", "area_percent_of_strongest": 5, "kinetic_energy_and_motion": "O 90%; bends HSiO₄ groups"}, {"frequency_cm-1": 465, "symmetry": "A″", "area_percent_of_strongest": 2, "kinetic_energy_and_motion": "O 67%, Si 27%; bends HSiO₄ groups"}, {"frequency_cm-1": 469, "symmetry": "A′", "area_percent_of_strongest": 3, "kinetic_energy_and_motion": "O 68%, Si 26%; bends HSiO₄ groups"}, {"frequency_cm-1": 475, "symmetry": "A″", "area_percent_of_strongest": 1, "kinetic_energy_and_motion": "O 73%, Si 21%; bends HSiO₄ groups"}, {"frequency_cm-1": 475, "symmetry": "A′", "area_percent_of_strongest": 2, "kinetic_energy_and_motion": "O 79%, Si 17%; bends HSiO₄ groups"}, {"frequency_cm-1": 493, "symmetry": "A′", "area_percent_of_strongest": 2, "kinetic_energy_and_motion": "O 80%; bends HSiO₄ groups"}, {"frequency_cm-1": 504, "symmetry": "A′", "area_percent_of_strongest": 1, "kinetic_energy_and_motion": "O 71%, Si 23%; bends HSiO₄ groups"}, {"frequency_cm-1": 504, "symmetry": "A″", "area_percent_of_strongest": 4, "kinetic_energy_and_motion": "O 77%, Si 16%; bends HSiO₄ groups"}, {"frequency_cm-1": 520, "symmetry": "A″", "area_percent_of_strongest": "<1", "kinetic_energy_and_motion": "O 76%, Si 20%; bends HSiO₄ groups"}, {"frequency_cm-1": 524, "symmetry": "A′", "area_percent_of_strongest": 7, "kinetic_energy_and_motion": "O 77%, Si 19%; bends HSiO₄ groups"}, {"frequency_cm-1": 528, "symmetry": "A″", "area_percent_of_strongest": "<1", "kinetic_energy_and_motion": "O 84%; bends HSiO₄ groups"}, {"frequency_cm-1": 535, "symmetry": "A′", "area_percent_of_strongest": 3, "kinetic_energy_and_motion": "O 81%; bends HSiO₄ groups"}, {"frequency_cm-1": 540, "symmetry": "A″", "area_percent_of_strongest": "<1", "kinetic_energy_and_motion": "O 85%; bends HSiO₄ groups"}, {"frequency_cm-1": 697, "symmetry": "A′", "area_percent_of_strongest": 5, "kinetic_energy_and_motion": "H 91%; turns H₂O groups"}, {"frequency_cm-1": 698, "symmetry": "A″", "area_percent_of_strongest": "<1", "kinetic_energy_and_motion": "H 93%; turns H₂O groups"}, {"frequency_cm-1": 725, "symmetry": "A′", "area_percent_of_strongest": "<1", "kinetic_energy_and_motion": "H 89%; turns H₂O groups"}, {"frequency_cm-1": 730, "symmetry": "A″", "area_percent_of_strongest": "<1", "kinetic_energy_and_motion": "H 89%; turns H₂O groups"}, {"frequency_cm-1": 777, "symmetry": "A″", "area_percent_of_strongest": 3, "kinetic_energy_and_motion": "O 65%, Si 23%; stretches Si–O"}, {"frequency_cm-1": 777, "symmetry": "A′", "area_percent_of_strongest": 12, "kinetic_energy_and_motion": "O 67%, Si 26%; stretches Si–O"}, {"frequency_cm-1": 800, "symmetry": "A′", "area_percent_of_strongest": 38, "kinetic_energy_and_motion": "O 70%, Si 16%; stretches Si–O"}, {"frequency_cm-1": 805, "symmetry": "A″", "area_percent_of_strongest": 7, "kinetic_energy_and_motion": "O 71%, H 17%; stretches Si–O"}, {"frequency_cm-1": 836, "symmetry": "A′", "area_percent_of_strongest": 5, "kinetic_energy_and_motion": "H 75%, O 19%; turns H₂O groups"}, {"frequency_cm-1": 840, "symmetry": "A″", "area_percent_of_strongest": "<1", "kinetic_energy_and_motion": "H 74%, O 15%; turns H₂O groups"}, {"frequency_cm-1": 867, "symmetry": "A′", "area_percent_of_strongest": 6, "kinetic_energy_and_motion": "H 74%, O 19%; turns H₂O groups"}, {"frequency_cm-1": 867, "symmetry": "A″", "area_percent_of_strongest": 2, "kinetic_energy_and_motion": "H 54%, O 37%"}, {"frequency_cm-1": 873, "symmetry": "A′", "area_percent_of_strongest": 44, "kinetic_energy_and_motion": "O 66%, H 22%; stretches Si–O"}, {"frequency_cm-1": 880, "symmetry": "A″", "area_percent_of_strongest": 5, "kinetic_energy_and_motion": "O 52%, H 30%, Si 18%; stretches Si–O symmetrically"}, {"frequency_cm-1": 882, "symmetry": "A′", "area_percent_of_strongest": 10, "kinetic_energy_and_motion": "O 69%, Si 26%; stretches Si–O"}, {"frequency_cm-1": 890, "symmetry": "A″", "area_percent_of_strongest": 3, "kinetic_energy_and_motion": "O 62%, Si 23%, H 16%; stretches Si–O"}, {"frequency_cm-1": 912, "symmetry": "A′", "area_percent_of_strongest": 4, "kinetic_energy_and_motion": "O 54%, Si 40%; stretches Si–O antisymmetrically"}, {"frequency_cm-1": 912, "symmetry": "A″", "area_percent_of_strongest": 2, "kinetic_energy_and_motion": "O 56%, Si 42%; stretches Si–O antisymmetrically"}, {"frequency_cm-1": 922, "symmetry": "A′", "area_percent_of_strongest": 3, "kinetic_energy_and_motion": "O 50%, Si 37%; stretches Si–O antisymmetrically"}, {"frequency_cm-1": 929, "symmetry": "A″", "area_percent_of_strongest": 2, "kinetic_energy_and_motion": "O 54%, Si 37%; stretches Si–O antisymmetrically"}, {"frequency_cm-1": 952, "symmetry": "A″", "area_percent_of_strongest": "<1", "kinetic_energy_and_motion": "H 67%, O 20%"}, {"frequency_cm-1": 953, "symmetry": "A′", "area_percent_of_strongest": "<1", "kinetic_energy_and_motion": "H 51%, O 28%, Si 21%"}, {"frequency_cm-1": 964, "symmetry": "A′", "area_percent_of_strongest": 2, "kinetic_energy_and_motion": "H 44%, O 32%, Si 23%"}, {"frequency_cm-1": 967, "symmetry": "A″", "area_percent_of_strongest": "<1", "kinetic_energy_and_motion": "H 55%, O 26%, Si 19%"}, {"frequency_cm-1": 971, "symmetry": "A′", "area_percent_of_strongest": 2, "kinetic_energy_and_motion": "H 67%, O 18%; turns H₂O groups"}, {"frequency_cm-1": 976, "symmetry": "A′", "area_percent_of_strongest": 7, "kinetic_energy_and_motion": "O 46%, Si 36%, H 19%; stretches Si–O antisymmetrically"}, {"frequency_cm-1": 978, "symmetry": "A″", "area_percent_of_strongest": 2, "kinetic_energy_and_motion": "H 48%, O 30%, Si 22%"}, {"frequency_cm-1": 1008, "symmetry": "A″", "area_percent_of_strongest": "<1", "kinetic_energy_and_motion": "O 46%, Si 37%, H 17%; stretches Si–O antisymmetrically"}, {"frequency_cm-1": 1085, "symmetry": "A″", "area_percent_of_strongest": 2, "kinetic_energy_and_motion": "H 95%"}, {"frequency_cm-1": 1085, "symmetry": "A′", "area_percent_of_strongest": "<1", "kinetic_energy_and_motion": "H 95%"}, {"frequency_cm-1": 1123, "symmetry": "A′", "area_percent_of_strongest": "<1", "kinetic_energy_and_motion": "H 97%; bends HSiO₄ groups"}, {"frequency_cm-1": 1136, "symmetry": "A″", "area_percent_of_strongest": 1, "kinetic_energy_and_motion": "H 94%; bends HSiO₄ groups"}, {"frequency_cm-1": 1317, "symmetry": "A′", "area_percent_of_strongest": 2, "kinetic_energy_and_motion": "H 94%; bends HSiO₄ groups"}, {"frequency_cm-1": 1324, "symmetry": "A″", "area_percent_of_strongest": "<1", "kinetic_energy_and_motion": "H 93%; bends HSiO₄ groups"}, {"frequency_cm-1": 1340, "symmetry": "A′", "area_percent_of_strongest": "<1", "kinetic_energy_and_motion": "H 94%; bends HSiO₄ groups"}, {"frequency_cm-1": 1342, "symmetry": "A″", "area_percent_of_strongest": "<1", "kinetic_energy_and_motion": "H 94%; bends HSiO₄ groups"}, {"frequency_cm-1": 1711, "symmetry": "A′", "area_percent_of_strongest": 1, "kinetic_energy_and_motion": "H 95%; bends H₂O groups"}, {"frequency_cm-1": 1711, "symmetry": "A″", "area_percent_of_strongest": "<1", "kinetic_energy_and_motion": "H 95%; bends H₂O groups"}, {"frequency_cm-1": 1739, "symmetry": "A″", "area_percent_of_strongest": "<1", "kinetic_energy_and_motion": "H 95%; bends H₂O groups"}, {"frequency_cm-1": 1740, "symmetry": "A′", "area_percent_of_strongest": 1, "kinetic_energy_and_motion": "H 95%; bends H₂O groups"}, {"frequency_cm-1": 2509, "symmetry": "A′", "area_percent_of_strongest": 66, "kinetic_energy_and_motion": "H 92%; stretches O–H"}, {"frequency_cm-1": 2513, "symmetry": "A″", "area_percent_of_strongest": 20, "kinetic_energy_and_motion": "H 92%; stretches O–H"}, {"frequency_cm-1": 2619, "symmetry": "A′", "area_percent_of_strongest": 73, "kinetic_energy_and_motion": "H 93%; stretches O–H"}, {"frequency_cm-1": 2625, "symmetry": "A″", "area_percent_of_strongest": 27, "kinetic_energy_and_motion": "H 93%; stretches O–H"}, {"frequency_cm-1": 2799, "symmetry": "A′", "area_percent_of_strongest": 48, "kinetic_energy_and_motion": "H 93%; stretches O–H"}, {"frequency_cm-1": 2811, "symmetry": "A″", "area_percent_of_strongest": 28, "kinetic_energy_and_motion": "H 93%; stretches O–H"}, {"frequency_cm-1": 2812, "symmetry": "A′", "area_percent_of_strongest": 43, "kinetic_energy_and_motion": "H 93%; stretches O–H"}, {"frequency_cm-1": 2845, "symmetry": "A″", "area_percent_of_strongest": 29, "kinetic_energy_and_motion": "H 93%; stretches O–H"}, {"frequency_cm-1": 3309, "symmetry": "A′", "area_percent_of_strongest": 100, "kinetic_energy_and_motion": "H 94%; stretches O–H"}, {"frequency_cm-1": 3322, "symmetry": "A″", "area_percent_of_strongest": 7, "kinetic_energy_and_motion": "H 94%; stretches O–H"}, {"frequency_cm-1": 3456, "symmetry": "A′", "area_percent_of_strongest": 57, "kinetic_energy_and_motion": "H 94%; stretches O–H"}, {"frequency_cm-1": 3458, "symmetry": "A″", "area_percent_of_strongest": 4, "kinetic_energy_and_motion": "H 94%; stretches O–H"}], "optical_modes_by_where_symmetry_allows_them": {"Raman and infrared": "61A′ + 62A″"}, "mean_electronic_permittivity": 2.7}, "ground_state": {"method": "r²SCAN", "program": "dft", "energy_above_hull_meV_per_atom": 0, "magnetic_order": "none"}, "notes_on_the_results": {"notes": ["The line at 2619 cm⁻¹ is 73% as strong as the strongest, so the calculation's error could make them change places.", "In the vibration at 3309 cm⁻¹, with the largest move of an atom taken as 0.1 Å, the first-order changes of length include −0.01 to +0.11 Å for O–H (0.98 to 1.03 Å long, and changing most at 0.99).", "For the three strongest lines, the sites with at least 15% of the kinetic energy are: H5 (88%) in the A′ line at 3309 cm⁻¹; H2 (72%) and H6 (18%) in the A′ line at 2619 cm⁻¹; H4 (81%) in the A′ line at 2509 cm⁻¹. An element's sites are numbered in the structure's order.", "Polar modes are given at their transverse frequencies, with only the Raman area that is scattered within about 15 cm⁻¹ of those. Their longitudinal and oblique waves scatter at other frequencies, up to 3469 cm⁻¹, and are left out of the lines, the total and the shares."]}, "run_times": {"this_property": ["r²SCAN DFPT Γ-point phonons, permittivity and Born charges with their ground state (42 atoms, 24 k-points, further k-points of its own for the field's response): 3.4 min on 16 vCPUs (Intel Xeon).", "r²SCAN DFPT Raman tensors and χ⁽²⁾ with their ground state (42 atoms, 18 k-points, 32-point k-mesh for the density and further k-points of its own for the field's response): 3.0 min on 16 vCPUs (Intel Xeon).", "Together these used 1.7 vCPU-hours."]}}